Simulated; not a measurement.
{"formula": "Ca2TiSiO6", "space_group": "Fm-3m", "property": "band gap", "method": {"name": "HSE06, without phonons or spin–orbit coupling, but for the values that name the coupling", "program": "dft", "known_error": "In our tests on 35 oxides of early transition metals to which it gave over 4 eV, HSE06's gap was always wider than the measured one, mostly an edge of absorption, by 1.0 eV on average."}, "notes": ["The remaining notes are on the crystal's structure and ground state.", "The measured crystal that matches it was made under high pressure, and may be only metastable at normal pressure."], "structure": {"cell": {"a": 7.413}, "sites": [["Ca", "8c", 0.25, 0.25, 0.25], ["Ti", "4a", 0, 0, 0], ["Si", "4b", 0.5, 0.5, 0.5], ["O", "24e", 0.2605, 0, 0]], "relaxed_in": "r²SCAN", "starting_structure": "a measured one from the Crystallography Open Database"}, "values": {"band_gap_eV": 4.08, "gap_type": "direct", "valence_top_at": "Γ", "conduction_bottom_at": "Γ", "least_direct_gap_eV": 4.08, "band_gap_with_spin_orbit_eV": 4.06}, "ground_state": {"method": "r²SCAN", "program": "dft", "energy_above_hull_meV_per_atom": 82, "band_gap_eV": 2.88, "magnetic_order": "none"}, "notes_on_the_results": {"notes": ["The gap with spin–orbit coupling is HSE06's, less the 0.02 eV that the coupling takes from the gap in r²SCAN on this structure."]}, "run_times": {"this_property": ["HSE06 single point (10 atoms, 5×5×5 k-mesh): 7 s on 16 vCPUs (AMD EPYC).", "r²SCAN+SOC single point with band energies (10 atoms, 5×5×5 k-mesh, with a search for the band edges): 8 s on 16 vCPUs (AMD EPYC).", "Together these used 4.0 vCPU-minutes.", "Of these, the runs added for a study of the band edges with spin–orbit coupling used 2.1 vCPU-minutes."]}}